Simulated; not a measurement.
{"formula": "MgMn2GaO6", "space_group": "P1", "property": "lattice thermal conductivity", "of": {"temperature_K": 300}, "method": {"name": "the phonons' Boltzmann equation with three-phonon, four-phonon and isotope scattering but none by electrons or spins, and wave-like tunnelling between branches, on forces from r²SCAN+U", "program": "The DFT code, phono3py 4.13 and FourPhonon 1.3, with our own scripts for the force constants", "known_error": "In our test of r²SCAN near 300 K on 44 crystals that are bonded in three dimensions, it lay typically 13% above single crystals' measured values and 50% above polycrystals', and one in ten was off by a factor of 2. None of those was a metal or a magnet, or held hydrogen."}, "notes": ["The conductivity is a mean over directions, for the perfect lattice as it is at 0 K, whether or not that survives to this temperature.", "The force constants were fitted to the forces in 296 randomly displaced supercells, without the long-range forces of Born charges, which need a gap.", "The forces are those of the ferromagnetic state that was calculated, at 0 K. Heat that the spins carry is left out, and so is their scattering of phonons. That scattering would lower the lattice's part, above all where the spins are disordered.", "The strongest bonds set the cubic forces' share, which says little of a loosely held atom.", "The carriers' medians are weighted by the heat that each mode carries, and that of the free path needn't be the product of the other two. These medians follow whichever modes still carry the heat, so more scattering can raise them.", "Branches are counted from the lowest at each wavevector.", "The phonons' mesh has 891 wavevectors, and a listed mode's share of the heat is that of all its equivalent wavevectors together. The modes nearest Γ also stand for the longer waves that the mesh misses, so their shares, and those of the lowest frequencies, depend on the mesh.", "Tunnelling between branches is in the conductivity, and is left out of the shares of the heat and of the medians.", "The crystal is taken as perfectly ordered, and any mixing of its elements on one kind of site, as in a solid solution, would usually lower the conductivity, and greatly if their masses differ widely.", "An element's sites are numbered in the order in which the structure lists them.", "The heat capacity and the diffusivity too are the vibrations' alone.", "The supercells' electrons are smeared by 0.2 eV, which weakens any anomaly that comes from the Fermi surface.", "Wavevectors q are in the reciprocal axes of the conventional cell.", "The remaining notes are on the crystal's structure and ground state.", "r²SCAN+U can choose the wrong magnetic order, or give one to a crystal that really has none."], "caution": "Some of these results are doubtful; see the notes after them.", "values": {"conductivity_W_per_m_K": 11, "conductivity_by_axis_W_per_m_K": {"a": 11, "b": 11, "c": 12}, "principal_conductivities_W_per_m_K": [9.4, 11, 12], "isotopically_pure_conductivity_W_per_m_K": 11, "conductivity_in_100_nm_grains_W_per_m_K": 6.6, "frequency_below_which_heat_is_carried_in_100_nm_grains_cm-1": {"50%": 112, "90%": 269}, "percent_of_heat_by_the_lowest_three_branches_in_100_nm_grains": 80, "lattice_thermal_diffusivity_mm2_per_s": 3.4, "isochoric_heat_capacity_MJ_per_m3_K": 3.15, "heat_carriers": {"median_free_path_nm": 51, "median_speed_km_per_s": 4.2, "median_lifetime_ps": 9.8, "percent_of_heat_capacity_that_carries_half_the_heat": 0.63}, "frequency_below_which_heat_is_carried_cm-1": {"50%": 85, "90%": 206}, "percent_of_heat_by_frequency_cm-1": {"0 to 50": 17, "50 to 100": 41, "100 to 150": 26, "150 to 200": 6, "200 to 250": 3, "250 to 300": 3, "over 300": 5}, "percent_of_heat_by_branch": {"1": 23, "2": 35, "3": 30, "4": 1, "5": 1, "6": 1, "7 to 30": 8}, "modes_that_carry_the_most_heat": [{"branch": 3, "at": "q = (0, 0, 1/9)", "equivalent_wavevectors": 2, "frequency_cm-1": 65, "speed_km_per_s": 7.7, "lifetime_ps": 44, "percent_of_heat": 4.4}, {"branch": 3, "at": "q = (1/11, 1/9, 0)", "equivalent_wavevectors": 2, "frequency_cm-1": 70, "speed_km_per_s": 8.1, "lifetime_ps": 30, "percent_of_heat": 3.4}, {"branch": 3, "at": "q = (0, 1/9, 1/9)", "equivalent_wavevectors": 2, "frequency_cm-1": 74, "speed_km_per_s": 8.0, "lifetime_ps": 24, "percent_of_heat": 2.7}, {"branch": 3, "at": "q = (1/11, 0, 0)", "equivalent_wavevectors": 2, "frequency_cm-1": 57, "speed_km_per_s": 7.7, "lifetime_ps": 29, "percent_of_heat": 2.5}, {"branch": 1, "at": "q = (1/11, 0, −1/9)", "equivalent_wavevectors": 2, "frequency_cm-1": 38, "speed_km_per_s": 4.5, "lifetime_ps": 72, "percent_of_heat": 2.3}, {"branch": 2, "at": "q = (1/11, 1/9, 1/9)", "equivalent_wavevectors": 2, "frequency_cm-1": 46, "speed_km_per_s": 4.4, "lifetime_ps": 58, "percent_of_heat": 1.8}, {"branch": 1, "at": "q = (0, 1/9, 0)", "equivalent_wavevectors": 2, "frequency_cm-1": 42, "speed_km_per_s": 4.3, "lifetime_ps": 57, "percent_of_heat": 1.7}, {"branch": 1, "at": "q = (1/11, 1/9, 1/9)", "equivalent_wavevectors": 2, "frequency_cm-1": 38, "speed_km_per_s": 4.6, "lifetime_ps": 47, "percent_of_heat": 1.6}], "heat_capacity_weighted_anharmonic_linewidth_percent_of_frequency": 1.5, "cubic_forces_at_classical_thermal_displacements_percent_of_harmonic": 15, "four_phonon_percent_of_heat_carrying_phonons_scattering": 3, "tunnelling_percent_of_conductivity": 3}, "structure": {"cell": {"a": 4.923, "b": 5.014, "c": 5.272, "alpha": 63.24, "beta": 89.88, "gamma": 61.14}, "sites": [["Mg", "1a", 0, 0, 0], ["Mn", "1a", 0.2094, 0.579, 0.617], ["Mn", "1a", 0.7154, 0.5667, 0.1311], ["Ga", "1a", 0.5073, 0.9841, 0.5192], ["O", "1a", 0.1256, 0.0507, 0.3478], ["O", "1a", 0.3115, 0.1129, 0.8124], ["O", "1a", 0.43, 0.4586, 0.34], ["O", "1a", 0.5849, 0.4854, 0.8321], ["O", "1a", 0.8154, 0.7589, 0.3386], ["O", "1a", 0.9238, 0.7484, 0.8286]], "relaxed_in": "r²SCAN+U (U = 1.7 eV on Mn)", "starting_structure": "a calculated one from the Alexandria database"}, "ground_state": {"method": "r²SCAN+U", "program": "dft", "energy_above_hull_meV_per_atom": 44, "magnetic_order": "ferromagnetic", "kind_of_order_is_decided_in_this_method": false}, "notes_on_the_results": {"notes": ["The direction of the lowest principal value lies 17° from the normal to a and c.", "In r²SCAN+U the crystal has no gap, or one of under 0.1 eV. Heat that electrons carry, which is most of a good metal's, is left out, and so is their scattering of phonons. In our test, InAs, InSb and black phosphorus, whose calculated gaps are under 0.1 eV, came within 13% of their measured conductivities. Cu, TiC and θ-TaN came within 15% of the lattice's part in published calculations that have that scattering, but W was 4 times as high. Al was about 2 to 3.5 times as high as published even without it. TiN, HfN, TaC and NbC, which were checked for their high values, were 4 to 9 times as high as published lattice parts.", "The conductivity would be 3% higher without four-phonon scattering, and unchanged in the relaxation-time approximation.", "Our own correction for the longest sound waves, which phono3py's mesh samples poorly, gives 16% of the conductivity.", "The grains' walls are taken to scatter every phonon. The conductivity in grains includes 0.37 W/(m K) of tunnelling, which was calculated again with the walls' scattering added to the modes' widths.", "Tunnelling isn't calculated again for the mean values without four-phonon scattering and with one isotope of each element, but is held at 0.36 W/(m K).", "By the fitted force constants, the lowest optical mode at Γ is 186 cm⁻¹, with 48% of its kinetic energy on Ga, 27% on Mn (20% on Mn1), 13% on Mg and 12% on O; and the lowest mode of the waves that double the cell, at q = (0, 0, 1/2), is 117 cm⁻¹, moving the atoms mostly along b, with 48% of its kinetic energy on Ga, 26% on O and 25% on Mn (21% on Mn1). A mode can be low because its atoms are heavy, so these shares needn't show which atom is held most loosely.", "A separate calculation of its harmonic spectrum, by frozen waves, found no imaginary mode at its own wavevectors.", "The remaining notes are on the crystal's structure and ground state.", "The gap depends on the magnetic order: on the k-points of the final runs in r²SCAN+U, an order with opposed spins at +5.9 meV per Mn has a gap of about 0.5 eV, where the given order has none.", "The crystal comes out as a metal with its U, which suits insulators: a U favours moments, and an order of charges or orbitals that would open a gap can be missed."]}, "run_times": {"this_property": ["Drawing of randomly displaced supercells: 2 s on 4 vCPUs (AMD EPYC).", "r²SCAN+U single point, 300 runs (spin-polarised): from 16 s (30 atoms, 50 k-points) to 2.8 min (50 atoms, 80 k-points) on 16 vCPUs, summing to 5.9 h.", "phono3py and FourPhonon, phonon Boltzmann transport with three-phonon scattering and randomly sampled four-phonon processes, after a fit of force constants to given forces (10 atoms, 891 three-phonon q-points): 16 min on 16 vCPUs (AMD EPYC).", "Together these used 99 vCPU-hours."]}}